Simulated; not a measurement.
{"formula": "ZrTcSb", "space_group": "I4/mmm", "property": "relaxed structure and formation energy", "method": {"name": "r²SCAN", "program": "dft", "known_error": "On compounds other than oxides and halides in our tests, it missed measured formation enthalpies by 0.06 eV per atom and volumes by 1.6% on average. Its competing phases and elements may have used any of our builds. Put on one zero, their energies agreed within 0.13 meV per atom in nine of ten, but about one magnetic run in fifty ended in another state."}, "notes": ["A learned potential took the relaxation's first steps, and DFT finished it. No distortion of lower symmetry was looked for, except any that an order of spins or orbitals brings, so the crystal may be unstable against one.", "The values with spin–orbit coupling rest on a further run, with no atom moved. All the others leave it out.", "The hull is built from a list of measured and predicted phases of these elements, in the same method. Most of those were relaxed by a learned potential and then loosely by DFT, which in a few left the potential's cell as it was.", "In our tests the cohesive energies of 22 transition metals missed by 0.4 eV per atom on average, and a compound carries its elements' errors in proportion.", "The density takes Tc's mass number as 98.", "The states at the Fermi level are averaged over about 0.1 eV.", "The formation energy is relative to ω-Zr (lower in r²SCAN than its usual form), hcp Tc and rhombohedral Sb.", "Our list of phases has no other structure of this formula, so none was compared.", "Technetium has no stable isotope, so this crystal is radioactive."], "values": {"formation_energy_eV_per_atom": -0.549, "energy_above_hull_meV_per_atom": 0, "cohesive_energy_eV_per_atom": 5.38, "band_gap_eV": 0.0, "states_at_fermi_level_per_eV_per_atom": 0.69, "unenhanced_sommerfeld_coefficient_mJ_per_K2_per_mol_of_atoms": 1.62, "density_g_per_cm3": 8.4, "volume_Å3_per_atom": 20.48, "magnetic_order": "none", "formation_energy_with_spin_orbit_eV_per_atom": -0.546, "band_gap_with_spin_orbit_eV": 0.0, "states_at_fermi_level_with_spin_orbit_per_eV_per_atom": 0.69, "dimensions_of_bonding": 3, "is_polar": false, "nearest_neighbours_Å": {"Tc–Sb": 2.79, "Zr–Tc": 2.8}, "neighbours": {"Zr": "4 Tc at 2.80 Å and 5 Sb at 3.05 Å", "Tc": "4 Sb at 2.79 Å, 4 Zr at 2.80 Å and 4 Tc at 3.05 Å [cuboctahedron]", "Sb": "4 Tc at 2.79 Å and 5 Zr at 3.05 Å"}, "shortest_distances_of_other_pairs_Å": {"Sb–Sb": 3.53, "Zr–Zr": 3.55}, "lowest_mixture_of_other_formulas": [{"formula": "ZrSb", "space_group": "Cmcm", "share_of_atoms": 0.667, "formation_energy_eV_per_atom": -0.814, "structure_is_from": "the Materials Project"}, {"formula": "Tc", "share_of_atoms": 0.333}], "energy_above_that_mixture_meV_per_atom": -6}, "structure": {"cell": {"a": 4.319, "c": 13.176}, "sites": [["Zr", "4e", 0, 0, 0.1348], ["Tc", "4c", 0, 0.5, 0], ["Sb", "4e", 0, 0, 0.3661]], "relaxed_in": "r²SCAN", "before_relaxation": {"source": "a guess, made by putting other elements into another crystal's structure, and relaxing or resizing it with learned potentials", "space_group": "I4/mmm", "cell": {"a": 4.384, "c": 12.979}, "sites": [["Zr", "4e", 0, 0, 0.1307], ["Tc", "4c", 0, 0.5, 0], ["Sb", "4e", 0, 0, 0.3668]]}}, "notes_on_the_results": {"notes": ["The relaxed crystal is itself among the listed phases, one built by analogy with a form of ZrTcSn.", "No lower state came from starting with parallel or opposed spins."]}, "run_times": {"relaxation_and_ground_state": ["The learned potential PET-MAD, first guess at the structure, which DFT may not use (6 atoms): 16 s on 4 vCPUs (AMD EPYC).", "r²SCAN single point, 11 runs: from 7 s (6 atoms, 288 k-points, light settings) to 33 s (12 atoms, 128 k-points, spin-polarised, light settings) on 4 vCPUs (Intel Xeon), summing to 2.9 min.", "r²SCAN single point (12 atoms, 144 k-points, spin-polarised, light settings): 18 s on 16 vCPUs (Intel Xeon).", "r²SCAN relaxation (6 atoms, 288 k-points, 5 steps): 16 s on 4 vCPUs (Intel Xeon).", "r²SCAN relaxation (6 atoms, 800 k-points, 4 steps): 12 s on 16 vCPUs (Intel Xeon).", "r²SCAN single point with band energies (6 atoms, 400 k-points, bands at 172 k-points): 29 s on 4 vCPUs (Intel Xeon).", "r²SCAN single point with density of states (6 atoms, 147 k-points, 1,176-point k-mesh for the density of states): 13 s on 4 vCPUs (Intel Xeon).", "r²SCAN+SOC single point with density of states (6 atoms, 147 k-points, 1,176-point k-mesh for the density of states): 10 s on 16 vCPUs (Intel Xeon).", "Together these used 27 vCPU-minutes."]}}